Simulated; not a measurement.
{"formula": "Ca2YRh", "space_group": "Amm2", "property": "optical response and colour of a metal", "method": {"name": "r²SCAN+rVV10", "program": "dft", "known_error": "In our tests on 21 metals, its reflectance near 633 nm missed the measured one by 4 percentage points in the median, but by 19 to 28 in copper, TiN and AuAl₂, and in an earlier test by 38 in VN."}, "notes": ["The spectrum is that of independent particles, without local fields or spin–orbit coupling. The free electrons' damping isn't calculated, but taken as 0.1 eV. The transitions between bands are smeared by 0.1 eV, and their lifetimes, which would smooth peaks and dips, are left out.", "A reflectance is a flat surface's at normal incidence, and the colour is that of its mirror reflection in daylight. They and ε are means over polarisations. The film is free-standing and has that mean ε, and the sunlight is AM1.5G. The sphere is far smaller than the wavelength, and a value for a range is a mean over photon energy.", "Local fields would change ε most for light polarised perpendicular to its layers.", "The lowest plasmon is taken as the first energy at which ε₁ rises through zero with an ε₂ under 2, or under 5 if that zero is sharp. The strongest peak of energy loss can lie far higher. Over 8 eV ε₁ often grazes zero, so the plasmon can be many eV wide, and another zero could have counted. Its energy hasn't been tested against measurement."], "values": {"unscreened_plasma_energy_of_free_electrons_eV": 3.09, "least_unscreened_plasma_energy_over_polarisations_eV": 2.63, "polarisation_of_plasmon_and_onset": "along b", "lowest_plasmon_eV": 9.99, "interband_onset_eV": null, "reflectance_percent": {"450 nm": 46, "550 nm": 52, "633 nm": 54, "650 nm": 56}, "permittivity_at_633_nm": {"ε1": -3.8, "ε2": 11}, "interband_ε2": {"0.5 eV": 66, "0.75 eV": 50, "1 eV": 29, "1.25 eV": 26, "1.5 eV": 16, "2 eV": 11, "3 eV": 7.0, "5 eV": 3.9}, "plasmonic_quality_−ε1/ε2_at_633_nm": 0.35, "colour_CIELAB": {"L*": 77, "a*": 2, "b*": 5, "C*": 6}, "sunlight_absorbed_by_an_opaque_piece_percent": 41, "daylight_through_a_10_nm_film_percent": 40, "width_of_hyperbolic_range_eV": 0.0, "absorption_of_a_small_sphere_in_water_um2_per_um3": {"400 to 700 nm": 31, "700 to 1350 nm": 6.7}, "mean_interband_ε2_from_800_to_2500_nm": 35}, "structure": {"cell": {"a": 3.707, "b": 4.061, "c": 16.532}, "sites": [["Ca", "2a", 0, 0, 0], ["Ca", "2b", 0.5, 0, 0.3244], ["Y", "2a", 0, 0, 0.6752], ["Rh", "2b", 0.5, 0, 0.145]], "relaxed_in": "r²SCAN+rVV10", "starting_structure": "a calculated one from the Alexandria database"}, "ground_state": {"method": "r²SCAN+rVV10", "program": "dft", "energy_above_hull_meV_per_atom": 122, "magnetic_order": "none"}, "notes_on_the_results": {"notes": ["The free electrons' plasma energy is 3.09 eV (3.3 along a, 3.3 along b and 2.6 along c). The plasmon is given for light polarised along b, where the crystal conducts best. That polarisation's ε₁ first rises through zero at 4.04 eV, but with an ε₂ of 5.7 that is too damped to count as a plasmon. The lowest zero that is sharp, or has little loss, is the plasmon at 9.99 eV.", "Up to 8 eV, the mean ε₂ of the transitions between bands has local peaks of 71 at 0.4 eV and 3.2 at 6.3 eV. For light polarised along b, the ε₂ of the transitions between bands is already over 1 at 0.3 eV, the lowest energy that is looked at, so no onset is given. A clear window, in which it stays under 1 just above the plasmon, is looked for only where the plasmon lies under 5 eV.", "At 633 nm, depending on the polarisation, it reflects 51% along a, 52% along b and 61% along c, a contrast of 10 points.", "The absorption of a small sphere of it in water has no strong, clear peak between 0.5 and 5 eV, but rises to 115 μm² per μm³ by 5 eV. The sphere's plasmon needs ε₁ near −3.5 and a small ε₂.", "From 0.3 eV, the lowest energy that is looked at, to 0.56 eV, ε₁ is negative for one polarisation and positive for another, and that is the widest of several such stretches. But to count as hyperbolic it has to be larger in size than ε₂ in both, and no such range is 0.05 eV wide. Within that stretch it comes nearest at 0.34 eV, where ε is −20 + 95i along a, −30 + 87i along b and 19 + 89i along c."]}, "run_times": {"this_property": ["r²SCAN+rVV10 single point with independent-particle optics (4 atoms, 512 k-points, 256-point k-mesh for the optics, 80 bands, k·p interpolation between the k-points): 95 s on 4 vCPUs (Intel Xeon)."]}}